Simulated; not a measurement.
{"formula": "Ti2Ni", "space_group": "Fd-3m", "property": "surface energy and work function", "of": {"face": "(1 1 0)", "terminations": ["Ti2Ni0.5 (out of Ti2Ni), with Ti at 0.51 Å beneath it as cut", "0.5 Ni (out of Ti2Ni), with Ti3Ni2 at 1.45 Å beneath it as cut"]}, "method": {"name": "r²SCAN on a slab", "program": "dft", "known_error": "In our r²SCAN tests on four faces of Fe and Ni, work functions were 0.25 to 1.0 eV too low, and Fe's mean surface energy matched measurement; other magnets' are untested."}, "notes": ["The slab was started in the crystal's magnetic order, and no other was tried at the face.", "The surface stress is rough: in our test on one face of a metal, it went from 0.8 to 1.9 N/m with the mesh and the thickness.", "The cut shares one plane's atoms unevenly between the two sides, and a face that ends in a whole plane can have very different values.", "The cut breaks 29.1 Ti–Ti (2.90 to 2.99 Å), 25.7 Ti–Ni (2.49 to 2.89 Å) and 3.4 Ni–Ni (2.91 Å) bonds per nm², for the two new faces together.", "The slab's two sides differ, so its energy and stress are their means, and any pair of numbers is in the order of the terminations.", "The slab is bare and stoichiometric. A learned potential (PET-OMat) chose its cut and starting positions, from which r²SCAN relaxed it, with its middle held. A reconstruction may have been missed, and no other thickness was tried."], "caution": "The crystal's structure or ground state is in some doubt; see the notes after the results.", "values": {"mean_surface_energy_J_per_m2": 2.26, "work_function_eV": [3.8, 4.01], "mean_tensile_surface_stress_averaged_over_directions_N_per_m": 2.0, "outer_atoms_move_out_from_slab_middle_A": [{"Ni": -0.23, "Ti": -0.18}, {"Ni": -0.51}]}, "structure": {"origin_choice": 2, "cell": {"a": 11.24}, "sites": [["Ti", "16c", 0, 0, 0], ["Ti", "48f", 0.4385, 0.125, 0.125], ["Ni", "32e", 0.2165, 0.2165, 0.2165]], "relaxed_in": "r²SCAN", "starting_structure": "a measured one from the Crystallography Open Database", "slab": {"atoms": 72, "thickness_A": 11.9, "surface_cell": {"a": 7.95, "b": 11.24, "gamma": 90.0}}}, "ground_state": {"method": "r²SCAN", "program": "dft", "energy_above_hull_meV_per_atom": 0, "magnetic_order": "ferromagnetic", "kind_of_order_is_decided_in_this_method": false}, "notes_on_the_results": {"notes": ["Another cut of this face gives 2.18 J/m², as the mean of its two sides.", "The remaining notes are on the crystal's structure and ground state.", "The magnetic order is undecided, since the lowest states are too close to rank with confidence. DFT often gives a metal weak moments that the real one lacks, so this one's may not be real."]}, "run_times": {"this_property": ["The learned potential PET-OMat, first guess at the structure, which DFT may not use (24 atoms): 8 s on 4 vCPUs (AMD EPYC).", "The learned potential PET-OMat, screening and relaxations of candidate slabs, 3 runs (at most 96 atoms): from 79 s (1 face) to 2.7 min (5 faces) on 16 vCPUs, summing to 5.6 min.", "r²SCAN relaxation in a fixed cell, 7 runs (spin-polarised, cell with vacuum): from 12 min (48 atoms, 25 k-points, 6 steps) to 5.0 h (96 atoms, 15 k-points, 8 steps) on 16 vCPUs, summing to 17 h.", "r²SCAN relaxation in a fixed cell (48 atoms, 25 k-points, spin-polarised, cell with vacuum, 7 steps): 34 min on 32 vCPUs (Intel Xeon).", "r²SCAN single point, 10 runs (spin-polarised): from 4.5 min (24 atoms, 490 k-points) to 2.2 h (24 atoms, 595 k-points) on 16 vCPUs, summing to 5.4 h.", "r²SCAN single point, 8 runs (spin-polarised): from 8.5 min (24 atoms, 595 k-points) to 2.6 h (48 atoms, 280 k-points) on 32 vCPUs, summing to 6.9 h.", "Together these used 605 vCPU-hours.", "These runs were for 8 cuts of its faces together."]}}